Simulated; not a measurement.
{"formula": "Mg8Pt2Si", "space_group": "Immm", "property": "orbital make-up of the electronic states", "method": {"name": "r²SCAN, with Löwdin's projections of the states", "program": "our DFT code", "known_error": "In our tests on 61 crystals, our DFT code and VASP agreed within 0.05 eV on a centre and 1 point on a share nine times in ten, but another choice of orbitals often changes a share by 10 to 60% of itself, and typically moves a centre by 0.1 eV, or by 0.3 for an early metal's d and 0.7 for a metal's p."}, "notes": ["Our DFT code projects the states on free atoms' orbitals, made orthogonal by Löwdin's method, and our own script averages over energy, so counts and shares are approximate.", "A shell's centre is the mean energy of the middle 80% of its filled states, over all its element's atoms, and its marks are the means around their 10% and 90% points. Its count includes its share of the bonds, so a formally empty shell has one too.", "Energies are from the Fermi level, and states are counted down to −12 eV, or −17 for Si 3p. A shell may have gaps between its marks, so its centre is a mean and needn't be a level. Weight in a distant band can pull a mark far out, and the centre too.", "Densities of states are of both spins, and are converged to about 5%, except beside narrow peaks and in dips. Those at the Fermi level are averaged over about 0.1 eV, so beside a steep edge they take in its tail.", "These states are calculated without spin–orbit coupling, which would split Pt 5d."], "caution": "Some of these results are doubtful; see the notes after them.", "structure": {"cell": {"a": 4.462, "b": 6.635, "c": 13.697}, "sites": [["Mg", "4g", 0, 0.2898, 0], ["Mg", "4i", 0, 0, 0.1695], ["Mg", "8l", 0, 0.2281, 0.3429], ["Pt", "4j", 0.5, 0, 0.3207], ["Si", "2b", 0, 0.5, 0.5]], "relaxed_in": "r²SCAN", "starting_structure": "a calculated one from the Alexandria database"}, "values": {"filled_shells": {"Pt 5d": {"electrons_per_atom": 9.5, "centre_eV": -3.44, "lower_mark_eV": -4.2, "upper_mark_eV": -2.5}, "Si 3p": {"electrons_per_atom": 4.3, "centre_eV": -2.83, "lower_mark_eV": -5.1, "upper_mark_eV": -1.0}}, "states_at_the_fermi_level_per_eV_per_atom": 0.35, "mean_states_per_eV_per_atom_in_ranges_from_the_fermi_level": {"−1.5 to 0 eV": 0.31, "−0.3 to 0 eV": 0.34, "0 to 0.3 eV": 0.33, "0 to 1.5 eV": 0.26}, "shares_at_the_fermi_level_percent": {"Si 3p": 12, "Pt 5d": 7, "the rest": 81}, "states_at_the_fermi_level_per_eV_per_atom_of_its_element": {"Pt 5d": 0.13, "Si 3p": 0.46}}, "ground_state": {"method": "r²SCAN", "program": "our DFT code", "energy_above_hull_meV_per_atom": 65, "magnetic_order": "none"}, "notes_on_the_results": {"notes": ["Within 1.5 eV of the Fermi level the density of states, per eV and atom and averaged over about 0.1 eV, is highest (0.36) at −0.05 eV. Within 1.5 eV of the Fermi level it is lowest (0.20) at the upper end of that range.", "The rest of the states lies in shells that aren't named, such as most elements' outer s, or in no orbital, as between the atoms. At the Fermi level it is so large that the named shells are a poor description. Most metals' empty p shells aren't projected on, so their neighbours' counts and shares take in part of that weight."]}, "run_times": {"this_property": ["Our DFT code, r²SCAN single point with density of states (11 atoms, 9×9×9 k-mesh, 16×16×16 k-mesh for the density of states): 34 s on 16 vCPUs (AMD EPYC)."]}}